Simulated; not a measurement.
{"fragment": "(CH3)3CN", "formula": "C4H9N", "covered_by": "Si*, 21 in the cell, or 16.9 a nm²", "face": "tetragonal MoSi₂(112)", "about": "Part of a network of reactions for the thermal atomic layer deposition of MoSi2 on itself. The slab was cut from the crystal at rev-vdW-DF2's lattice (a = 3.215, c = 7.867 Å), and is 8.3 Å thick, with its lowest 57% of atoms held and Si outermost. In rev-vdW-DF2 it had the lowest surface energy of 19 endings of 9 low-index faces that aren't polar, each in its smallest cell, at chemical potentials midway between those of the film's equilibria with its two neighbouring solids. In rev-vdW-DF2's tests of this slab with Cl, CO and an adatom, a finer k-mesh than the energies' moved an energy of adsorption by up to 0.02 eV (1.8%), a wider cell (where the site was the same) by 0.03 eV (2.3%), and more held layers by 0.09 eV (7.4%), where the percentages are of those energies' mean size. Its outer atoms shift off their symmetric places, in patterns that lie within 0.02 eV a cell of one another. The film is taken to be this form of the crystal, though it may grow in another, or be amorphous.", "method": "Plane-wave PAW DFT in our DFT code. rev-vdW-DF2 made the structures and vibrations, from starts that learned potentials proposed, and r²SCAN+rVV10, optB88-vdW and RPBE are single points on those structures. optB88-vdW is close kin to rev-vdW-DF2, so their agreement shows little. RPBE has no dispersion, so it binds large fragments too weakly, to the slab and to each other. A star marks what is adsorbed. Energies are electronic, with no zero-point energy unless they say so. PET-MAD ran with D3 dispersion. The slab is Mo24Si60, with its lowest 48 atoms held, in a cell of 1.24 nm² by 27.5 Å, with a dipole correction. Its k-mesh is 2×2 shifted for structures and 3×3 for energies, which are extrapolated from a Gaussian smearing of 0.2 eV. Each energy had a search for lower electronic states. rev-vdW-DF2's also tested for a magnet, and the other methods have spin only where it found one. In a bond or a structure the slab's atoms are marked (s) and the layer's (l), and z is from the slab's highest atom under the layer alone. Atoms count as bonded within 1.22 times the sum of their covalent radii plus 0.1 Å, and hollows of different stacking aren't told apart. Wavenumbers are with the slab held still, so by the reduced mass the stretch of a bond to one of its atoms is too low, by up to about half where that atom is much the lighter. The layer is held still too, so the stretch of a heavy atom's bond to one of its light atoms can be several times too low. The layer serves as the surface. Its atoms stay near their places in the lowest arrangement found in which all touch the slab, and none of the slab's moves by over about 1.8 Å. Each energy is taken against that layer alone. Whatever the equation names is added to the whole layer. Whether such a layer would form, or last at a process's temperature, isn't tested here.", "the_layer_alone_in_rev-vdW-DF2": {"copies_by_their_bonds": {"Si to 1 Si": 10, "Si to 1 Mo and 2 Si": 5, "Si to 1 Mo and 3 Si": 2, "no bond to the slab": 2, "Si to 1 Mo and 1 Si": 1, "Si to 1 Mo and 4 Si": 1}, "contacts_of_bonding_length_between_copies": {"Si–Si": 33}, "it_rebuilds_the_face": "It moves atoms of the slab by up to about 1.6 Å."}, "known_errors": ["Against 9 binding energies of H, O and small molecules on Ru, Rh and Ir, derived from measurements, the mean absolute error was 0.33 eV (29% of the mean size) in rev-vdW-DF2, 0.49 (43%) in r²SCAN+rVV10, 0.33 (29%) in optB88-vdW and 0.29 (25%) in RPBE. In rev-vdW-DF2, all of them were too strong. RPBE's error is mostly that of NH₃ and two alkanes, which it binds too weakly or not at all. In rev-vdW-DF2, 7 differences between them of over 0.2 eV (0.61 on average) were 25% off, and 100% had the right sign. So rev-vdW-DF2 missed our pass mark (0.2 eV and 25%, with differences under 50% off and 85% right in sign). Trends between faces are barely tested. No measured case had a halogen, a precursor or a large ligand, or was on Mo or a compound.", "That check is of clean faces. Among spectators only two values were checked, water's binding among O on Ru and CO's barrier to burning among O on Rh (with 0.44 of a layer, against the measured 0.5), and the mean absolute error was 0.18 eV (20% of the mean size) in rev-vdW-DF2, 0.33 (37%) in r²SCAN+rVV10, 0.18 (21%) in optB88-vdW and 0.27 (30%) in RPBE. These are too few for a pass.", "A lower arrangement may exist. A fragment that is no step's reactant has seldom had such a start.", "Of 161 random states and tops on covered faces, a search twice as long from another seed found one lower by over 0.1 eV for 29 (18%), by 1.12 eV at most, and only a higher one for 25. It found one for 1 of the 2 that had none.", "In 14 random cases with no spin in the narrower cells, VASP's r²SCAN+rVV10 gave the saddles' heights over their two ends within 0.008 eV of this program's on average (1.0% of their mean size), and 0.04 eV at worst."], "search": "The learned potential PET-MAD relaxed 112 starts, and then 96 changes to the lowest. Another learned potential relaxed the lowest again, with more starts. DFT relaxed 3 of the proposed structures.", "reaction": "4 CH4(g) + NH3(g) → (CH3)3CN* + 5 H2(g)", "its_energy_eV": {"covered": {"rev-vdW-DF2": 1.4, "r²SCAN+rVV10": 1.56, "optB88-vdW": 1.22, "RPBE": 3.19, "range": "1.97 eV, 107% of their mean size (0.34 eV without RPBE)", "signs": "agree"}, "clean": {"rev-vdW-DF2": 1.7, "r²SCAN+rVV10": 2.05, "optB88-vdW": 1.59, "RPBE": 3.59}}, "rise_from_the_clean_face_eV": {"rev-vdW-DF2": -0.3, "r²SCAN+rVV10": -0.5, "optB88-vdW": -0.37, "RPBE": -0.4, "range": "0.20 eV, 51% of their mean size (0.20 eV without RPBE)", "signs": "agree"}, "in_rev-vdW-DF2": {"bonded": "N to 2 Si", "bonded_on_the_clean_face": "N to 1 Mo and 2 Si", "bonds_to_the_slab_Å": {"N14–Si(l)": [1.78, 1.79]}, "own_bonds_Å": {"C1–C5": 1.54, "C5–C6": 1.53, "C5–C10": 1.54, "C5–N14": 1.52}, "bader_charge_e": -1.48, "bader_charges_e": {"C1": -0.01, "C5": 0.33, "C6": 0.01, "C10": 0.01, "N14": -1.8}, "work_function_eV": {"the_layer_alone": 4.62, "with_it": 4.17}, "wavenumbers_cm-1": "53 83 126 183 216 228 249 291 318 371 393 465 494 728 761 882 896 899 922 1009 1013 1151 1201 1210 1341 1342 1371 1416 1418 1424 1440 1449 1451 2920 2922 2928 2987 2990 2993 2998 2999 3007", "structure_Å": "C1 0.00 0.00 4.95; H2 0.46 -0.95 4.65; H3 0.01 0.03 6.05; H4 0.62 0.83 4.60; C5 -1.45 0.13 4.46; C6 -1.97 1.50 4.91; H7 -3.02 1.65 4.63; H8 -1.37 2.30 4.44; H9 -1.89 1.60 6.00; C10 -2.26 -1.02 5.08; H11 -1.86 -1.99 4.74; H12 -3.32 -0.97 4.80; H13 -2.20 -0.99 6.18; N14 -1.51 0.03 2.95; Si(l) -3.07 0.00 2.08; Si(l) -0.03 -0.46 2.09"}, "doubts": ["Some of these results are doubtful; see the notes after them."], "notes_on_the_results": {"doubts": ["(CH3)3CN* moves distant atoms of the slab or the layer by up to 0.8 Å, so its energy may include a change of the face itself."]}, "run_times": ["a search for a fragment's layers with the learned potential PET-MAD (113 atoms): 2,237 s on 16 vCPUs (AMD EPYC).", "anneals by molecular dynamics, and relaxations with a learned potential, and not DFT (105 atoms): 147 s on one shared H100.", "relaxations with a learned potential, and not DFT, 2 runs (105 to 119 atoms): 1 to 33 s each on one shared H100.", "rev-vdW-DF2 relaxation of a slab in our DFT code, 8 runs (105 to 119 atoms): 83 to 1,095 s each on 16 vCPUs (AMD EPYC, Intel Xeon).", "rev-vdW-DF2 single point on a slab in our DFT code, with a search for lower electronic states, 6 runs (105 to 119 atoms): 18 to 528 s each on 16 vCPUs (AMD EPYC, Intel Xeon).", "a search for a fragment's poses with the learned potential PET-MAD (119 atoms): 1,139 s on 16 vCPUs (Intel Xeon).", "r²SCAN+rVV10 single point on a slab in our DFT code, with a search for lower electronic states, 3 runs (105 to 119 atoms): 122 to 348 s each on 16 vCPUs (AMD EPYC, Intel Xeon).", "optB88-vdW single point on a slab in our DFT code, with a search for lower electronic states, 3 runs (105 to 119 atoms): 37 to 72 s each on 16 vCPUs (AMD EPYC, Intel Xeon).", "RPBE single point on a slab in our DFT code, with a search for lower electronic states, 3 runs (105 to 119 atoms): 45 to 160 s each on 16 vCPUs (Intel Xeon).", "rev-vdW-DF2 force constants of an adsorbate by finite differences in our DFT code, 3 runs (119 atoms): 750 to 2,474 s each on 16 vCPUs (Intel Xeon)."]}